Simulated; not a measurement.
{"property": "capture of carriers at a defect's level", "host": "bulk hexagonal BN", "formula": "BN", "space_group": "P6_3/mmc", "defect": "C on a site of N", "symbol": "C_N", "level": "(+1/0)", "series": ["Capture at the levels of C_N in bulk hexagonal BN", "Capture at the (+1/0) level of C_N in bulk hexagonal BN, alone and with a neighbouring defect", "Capture at the (+1/0) level of defects on a site of N in bulk hexagonal BN", "Capture at the (+1/0) level of C on an anion's site, in several hosts"], "method": "Every value is calculated by DFT, and not measured, in our plane-wave PAW DFT code. Each is under its method's name: the screened hybrid HSE06; DD-r²SCAN, which is r²SCAN with a share of 1/ε∞ = 0.262 of unscreened exact exchange; the middle-range hybrid HISS; or plain r²SCAN, whose gap is too narrow. The cell has 168 sites, on the measured lattice (Wyckoff, Crystal Structures, volume 1, 1963), with one mean-value k-point and smooth cutoffs centred on 480 eV (HSE06 and HISS) and 510 eV (DD-r²SCAN and r²SCAN). Each charge's start came from a search of many sites, shapes and spins in r²SCAN and HSE06, on an earlier build. HSE06 relaxed those starts. To find two states that a downhill path joins, one charge's structure is then given the other charge and relaxed. Each method relaxed both states at those spins, and followed each along the line through the minima, with closed shells kept unpolarised. Lower electronic states were searched for at both minima's structures, and not at the other points. The points take a looser SCF tolerance than the default, which moved a test's energy by under 0.2 meV. Where the carrier leaves its orbital on the defect, the difference of the two curves is extended as a straight line. Levels have Kumagai and Oba's correction (Phys. Rev. B 89, 195205), and count from that method's own band edges. The ions beyond the cell are added, as a second vibration that a point charge displaces, to the relaxation energies, Huang–Rhys factors, light, barriers and cross-sections. Cross-sections follow Alkauskas, Yan and Van de Walle (Phys. Rev. B 90, 075202), on each method's anharmonic curves. All take HSE06's electron–phonon coupling with the bands within 26 meV of the edge, uncorrected for the cell's charge, and a point charge's Sommerfeld factor at HSE06's harmonic mean mass. That analysis is by our own code. There is no spin–orbit coupling, dispersion term, vibrational entropy or narrowing of the gap by vibrations.", "lab_check": {"result": "This kind missed most of the marks that were set before it was compared with measurements. Only its levels passed. The figures are HSE06's, mostly for Si, Ge and GaN, and no gate oxide or silicon nitride was checked.", "levels": "Passed in HSE06 and DD-r²SCAN, and missed in the other two. 55 of 57 were found, and missed by 0.13 eV on average (10% of the gap), and by up to 0.67. DD-r²SCAN's missed by 0.13, HISS's by 0.18 and r²SCAN's by 0.28. Differences within a host missed by 0.14 eV, which is 90% of their mean size, though those over 0.2 eV had the right sign in 93% of pairs. The only three in oxides (Ga₂O₃ and ZnO) were all about 0.4 eV too shallow (34 to 71% of their depth). HSE06's gaps of GaN and AlN are 8% too narrow, and the other hybrids' 5 to 16% too wide. Oxides' gaps may be further off.", "relaxation_energies": "Missed. 20 were too large by 0.17 eV on average (53% of the measured mean), as an offset and not a factor, and the other hybrids' were larger still. In GaN about 0.07 eV of that comes from how the measured ones are defined. Changes within a host were good to 28%, and those over 0.1 eV had the right sign in 96% of pairs. Ten phonon energies were 37% too low, largely as they leave out the ions beyond the cell.", "light": "Missed. All 16 energies were too low, by 0.45 eV on average (17%; DD-r²SCAN's missed by 12% and HISS's by 11%) and by up to 1.3 in ZnO, though changes over 0.2 eV within a host all had the right sign. Ten widths in GaN were within 11% on average, but their order was unreliable.", "cross_sections": "Missed badly. 30 of 44 got a value. The 16 that release under three times their relaxation energy were off by a median factor of 10, and by up to 10⁵. The other 14 were off by a median factor of about 6,000, and by up to 10¹⁰ or more, nearly all too low, as were all 7 at attractive centres.", "barriers": "Missed. The cross-sections' own had a value for only 11, which missed by 0.02 eV on average, or as much as their size. Of the 16 classical barriers on the curves, 8 were under 0.1 eV, and the rest were 0.12 to 2.3 eV. So a high barrier or a small cross-section here doesn't show that the real capture is slow."}, "known_error": "A random sample, of 69 levels of 25 defects, was repeated in HSE06 in a cell about twice as large, at one k-point. In gaps over 2 eV the levels moved by 0.3% of the gap on average, the relaxation energies by 1.5% of their mean and the barriers by 5% of theirs. In narrower gaps those were 1.3%, 7% and 27%, the last mostly in a few cases. Cross-sections typically moved under twofold, but at worst by over 10⁵ (in Ge). By the later, fuller set of those repeats, about one in nine distances between the minima, and one in seven Huang–Rhys factors, moved by 10% or more. Searching 26 crossings in all coordinates changed their barriers by about 20% of their mean, and lowered 5 by over 0.1 eV. In a small cell, VASP's HSE06 repeated 172 sums of the two relaxation energies to 0.3% of their mean in the wider gaps, and to 0.5% in the narrower. In one more it ended in another electronic state, and was 55% higher. A barrier that rests on an extended curve is rough. Searching 61 defects again, with three times the random moves, found a lower state at 7 of their 183 stable charges (4%).", "definitions": "Q is the mass-weighted distance along the straight line from the higher charge's minimum (x = 0) to the lower's (x = 1). A charge's relaxation energy is its energy at the other's structure above its own minimum. Its phonon energy is from the cell's curvature along Q about that minimum, and its Huang–Rhys factor counts the phonons in its relaxation. A barrier on the curves is the least classical energy at which the two states meet, with the carrier at its band's edge. Tunnelling or a crossing off the line can make a real activation energy far lower, and a repulsive centre's field adds to it. Marcus's is (released − λ)²/4λ, for the mean relaxation energy λ, where the two are within twofold. A capture is inverted if it releases more than the final charge's relaxation energy. Light's energies are vertical ones, between the level and that band's edge. They're given where they lie in the gap and both charges keep the carrier on the defect, and don't show that it glows. A width is at half height, for a Gaussian. It takes one vibration along the line for all those in the cell, and so is narrower than they would give wherever soft and stiff ones both take part. A cross-section is for direct capture by many phonons alone, into one final structure, and is the coefficient over √(3kT/m), with the density-of-states mass. It leaves out capture through excited or hydrogen-like states, other vibrations, Auger capture and light, so a real one can be far larger. The carrier is taken to be in its band, though many oxides trap holes by themselves. A host's atom between the sites, with an empty site beside it, has sometimes just swung aside by about 1 Å, with its bonds whole. A small v is a vacancy.", "notes_with_values_in_HSE06_unless_they_name_another_method": ["Some of these results are doubtful; see the notes after them."], "band_gap_eV": {"HSE06": 5.54, "DD-r²SCAN": 6.74, "HISS": 6.26, "r²SCAN": 4.79}, "level_above_valence_band_eV": {"HSE06": 0.07, "DD-r²SCAN": 0.4, "HISS": 0.21, "r²SCAN": -0.17}, "distance_between_the_minima_u½Å": {"HSE06": 0.49, "DD-r²SCAN": 0.58, "HISS": 0.65, "r²SCAN": 0.44}, "longest_move_of_an_atom_Å": {"HSE06": 0.03, "DD-r²SCAN": 0.04, "HISS": 0.05, "r²SCAN": 0.03}, "part_of_each_relaxation_energy_from_ions_beyond_the_cell_eV": 0.12, "states": [{"charge": 1, "net_spin_μB": 0, "structure_in_HSE06": "One C lies on a 3-fold site of N, with 3 B at 1.54 Å.", "relaxation_energy_eV": {"HSE06": 0.22, "DD-r²SCAN": 0.26, "HISS": 0.3, "r²SCAN": 0.16}, "phonon_energy_meV": {"HSE06": 60, "DD-r²SCAN": 59, "HISS": 60, "r²SCAN": 44}, "Huang_Rhys_factor": {"HSE06": 2.3, "DD-r²SCAN": 3.0, "HISS": 3.6, "r²SCAN": 1.6}}, {"charge": 0, "net_spin_μB": 1, "structure_in_HSE06": "One C lies on a 3-fold site of N, with 3 B at 1.51 Å.", "relaxation_energy_eV": {"HSE06": 0.24, "DD-r²SCAN": 0.28, "HISS": 0.32, "r²SCAN": 0.17}, "phonon_energy_meV": {"HSE06": 65, "DD-r²SCAN": 64, "HISS": 64, "r²SCAN": 47}, "Huang_Rhys_factor": {"HSE06": 2.5, "DD-r²SCAN": 3.1, "HISS": 3.8, "r²SCAN": 1.7}}], "electron_capture": {"reaction": "C_N(+1) + e⁻ → C_N(0)", "centre": "attractive", "energy_released_eV": {"HSE06": 5.47, "DD-r²SCAN": 6.33, "HISS": 6.05, "r²SCAN": 4.96}, "barrier_on_the_curves_eV": {"HSE06": "over 2.5", "DD-r²SCAN": "over 2.5", "HISS": "over 2.5", "r²SCAN": "over 2.5"}, "Marcus's_barrier_eV": {"HSE06": "over 2.5", "DD-r²SCAN": "over 2.5", "HISS": "over 2.5", "r²SCAN": "over 2.5"}, "emitted_light_eV": {"HSE06": 5.24, "DD-r²SCAN": 6.05, "HISS": 5.72}, "its_width_at_0_K_eV": {"HSE06": 0.41, "DD-r²SCAN": 0.43, "HISS": 0.45}, "absorbed_light_that_frees_the_carrier_eV": {"DD-r²SCAN": 6.59}, "doubts_on_the_cross_section": "In HSE06 the capture releases over three times its relaxation energy, where one vibration gives far too little, and other routes usually take over. An attractive centre often captures much faster through its hydrogen-like states.", "direct_multiphonon_cross_section_at_300_K_cm²": {"HSE06": "under 1e-24", "DD-r²SCAN": "under 1e-24", "HISS": "under 1e-24", "r²SCAN": "under 1e-24"}, "in_HSE06": {"coupling_eV_per_u½Å": 0.02, "coupling_taken_at": "C_N(0)", "Sommerfeld_factor_at_300_K": 25.0}}, "hole_capture": {"reaction": "C_N(0) + h⁺ → C_N(+1)", "centre": "neutral", "energy_released_eV": {"HSE06": 0.07, "DD-r²SCAN": 0.4, "HISS": 0.21, "r²SCAN": -0.17}, "barrier_on_the_curves_eV": {"HSE06": 0.03, "DD-r²SCAN": 0.02, "HISS": 0.01}, "Marcus's_barrier_eV": {"HSE06": 0.03, "DD-r²SCAN": 0.02, "HISS": 0.01, "r²SCAN": 0.17}, "emitted_light_eV": {"DD-r²SCAN": 0.15}, "absorbed_light_that_frees_the_carrier_eV": {"HSE06": 0.31, "DD-r²SCAN": 0.68, "HISS": 0.53}, "direct_multiphonon_cross_section_at_300_K_cm²": {"HSE06": 1.6e-15, "DD-r²SCAN": 2.2e-15, "HISS": 3.3e-15, "r²SCAN": 1.6e-18}, "its_range_among_the_hybrids_in_decades": 0.3, "in_HSE06": {"coupling_eV_per_u½Å": 0.044, "coupling_taken_at": "C_N(+1)", "Sommerfeld_factor_at_300_K": 1.0, "coefficient_at_300_K_cm³_per_s": 1.2e-08, "cross_section_cm²": {"150 K": 2.4e-15, "450 K": 1.2e-15}, "its_activation_energy_near_300_K_eV": -0.02}}, "agreement_between_methods": {"the_level_lies": {"in the gap's lower half": "HSE06, DD-r²SCAN and HISS", "outside the gap": "r²SCAN"}, "the_lower_barrier_on_the_curves_is": {"the hole's": "HSE06, DD-r²SCAN, HISS and r²SCAN"}, "the_electron's_capture_is": {"inverted": "HSE06, DD-r²SCAN, HISS and r²SCAN"}, "the_hole's_capture_is": {"not inverted": "HSE06, HISS and r²SCAN", "inverted": "DD-r²SCAN"}, "range_of_λ_among_the_hybrids_as_percent_of_its_mean": 30}, "atoms_in_HSE06": {"orbital_that_takes_the_carrier": "By Löwdin's projections at x = 0.5 and one k-point, which can make like atoms differ, it has 48% on C1 (mostly p), and 7% on the half of the atoms that is furthest from the defect.", "bonds_and_near_distances_that_change_most_Å_from_+1_to_0": ["B3–C1 1.541 → 1.513", "B2–C1 1.541 → 1.514", "B1–C1 1.541 → 1.514", "B2–N3 1.423 → 1.438", "B1–N2 1.423 → 1.438", "B3–N1 1.424 → 1.439"], "columns": "atom | place at x = 0, in Å from the defect's middle | move to x = 1, in Å | moments at x = 0 and 1, in μB | Bader charges likewise", "nearest_atoms": ["C1 | 0.00 0.00 0.00 | 0.00 0.00 0.00 | 0.00 0.50 | -1.80 -2.13", "B1 | -1.33 0.77 0.00 | 0.03 -0.01 0.00 | 0.00 0.07 | 2.21 2.21", "B2 | 1.33 0.77 0.00 | -0.02 -0.01 0.00 | 0.00 0.07 | 2.21 2.21", "B3 | 0.00 -1.54 0.00 | 0.00 0.03 0.00 | 0.00 0.07 | 2.21 2.21", "N1 | 1.26 -2.20 0.00 | 0.00 0.00 0.00 | 0.00 0.02 | -2.25 -2.28", "N2 | -2.54 0.01 0.00 | 0.00 0.00 0.00 | 0.00 0.02 | -2.24 -2.28", "N3 | 2.54 0.01 0.00 | 0.00 0.00 0.00 | 0.00 0.02 | -2.24 -2.28", "N4 | 0.00 -1.45 3.29 | 0.00 0.00 0.03 | 0.00 0.01 | -2.28 -2.29", "N5 | -1.25 0.72 -3.30 | 0.00 0.00 -0.03 | 0.00 0.01 | -2.28 -2.29", "N6 | 0.00 -1.45 -3.29 | 0.00 0.00 -0.03 | 0.00 0.01 | -2.28 -2.29"]}, "curves_in_HSE06": {"columns": "x | Q in u½Å | the cell's energy in eV above its own minimum, of C_N(+1) | of C_N(0). Brackets mark a point that the curve leaves out, as one charge's electrons are changing their state there or before it, and a dash one that wasn't obtained.", "points": ["-5.07 | -2.47 | 2.597 | 4.141", "-3.71 | -1.81 | 1.399 | 2.530", "-2.43 | -1.18 | 0.600 | 1.355", "-1.17 | -0.57 | 0.140 | 0.550", "0.00 | 0.00 | 0.000 | 0.118", "0.25 | 0.12 | 0.006 | 0.066", "0.50 | 0.24 | 0.025 | 0.030", "0.75 | 0.37 | 0.057 | 0.007", "1.00 | 0.49 | 0.101 | 0.000", "2.09 | 1.02 | 0.439 | 0.141", "3.23 | 1.58 | (1.051) | 0.604", "4.39 | 2.14 | (1.930) | 1.403", "5.60 | 2.73 | (3.131) | 2.600"]}, "host_crystal": {"primitive_cell_Å": ["2.5040 0.0000 0.0000", "-1.2520 2.1685 0.0000", "0.0000 0.0000 6.6610"], "supercell_matrix": [[-2, 3, -1], [-2, 3, 1], [5, 3, -1]], "nearest_image_Å": 12.8, "means_over_directions_in_r²SCAN": {"optical_permittivity": 3.82, "static_permittivity": 5.16, "mean_longitudinal_optical_phonon_meV": 189}, "masses_of_one_band_and_valley_in_HSE06": {"electron": {"density_of_states": 1.2, "harmonic_mean": 0.63}, "hole": {"density_of_states": 2.4, "harmonic_mean": 1.3}}}, "notes_on_the_results": {"notes_with_values_in_HSE06_unless_they_name_another_method": ["In r²SCAN the level lies outside the gap, so one of the two charges would give up its carrier to a band."]}, "run_times": ["HSE06 relaxation and search for lower electronic states in our DFT code, 3 runs (168 atoms): 19 to 21 s each on one H200.", "HSE06 in our DFT code: both charges' relaxations, the points of both curves, and the searches for lower electronic states (168 atoms): 102 s on one H100.", "HSE06 relaxation of the perfect supercell, and band edges in the primitive cell, in our DFT code (168 atoms): 11 s on one H200.", "HSE06 electron–phonon couplings with the band edges in our DFT code (168 atoms): 150 s on one H100.", "DD-r²SCAN in our DFT code: both charges' relaxations, the points of both curves, and the searches for lower electronic states (168 atoms): 132 s on one H100.", "DD-r²SCAN relaxation of the perfect supercell, and band edges in the primitive cell, in our DFT code (168 atoms): 18 s on one H200.", "HISS in our DFT code: both charges' relaxations, the points of both curves, and the searches for lower electronic states (168 atoms): 140 s on one H100.", "HISS relaxation of the perfect supercell, and band edges in the primitive cell, in our DFT code (168 atoms): 29 s on one H100.", "r²SCAN in our DFT code: both charges' relaxations, the points of both curves, and the searches for lower electronic states (168 atoms): 396 s on 32 vCPUs (AMD EPYC 9755).", "r²SCAN relaxation of the perfect supercell, and band edges in the primitive cell, in our DFT code (168 atoms): 11 s on 32 vCPUs (AMD EPYC)."]}